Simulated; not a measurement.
{"formula": "BaGa2Sb2O7", "space_group": "R32", "property": "Seebeck coefficient against doping and temperature", "of": {"carriers": "holes"}, "method": {"name": "Boltzmann equation at a constant relaxation time, on r²SCAN's bands with spin–orbit coupling", "program": "The DFT code and BoltzTraP2 26.3.1", "known_error": "In our only tests with gaps over 1 eV in r²SCAN, on three oxides and TiCoSb, whose gaps reach 2.2 eV, it fell short of all 14 measured coefficients, typically by a third. Our checks add no k-points between the lines that a note describes, so a value can occasionally be off by several times what they show, above all where many bands cross near an edge, as in a supercell."}, "notes": ["Each mass is that of one parabolic band with as many holes and the same conductivity or Seebeck coefficient.", "The values without an axis are for grains of all orientations side by side.", "While one sign of carrier conducts, the coefficient depends on how the relaxation time changes with energy, and not on its length. The second set of values has scattering in proportion to the density of states, which in doped crystals missed measurements by more, nearly always falling short, and sometimes had the wrong sign.", "Doping only moves the Fermi level in the static crystal's bands, which is crude at 10²¹ per cm³. Phonon drag and polarons are left out, and whether the crystal can be so doped or so heated isn't calculated.", "The remaining notes are on the crystal's structure and ground state.", "The gap in r²SCAN is typically 20 to 30% too narrow, by our tests."], "caution": "Some of these results are doubtful; see the notes after them.", "values": {"net_doping_per_cm3": [1e+18, 1e+19, 1e+20, 1e+21], "seebeck_coefficient_microvolt_per_K": {"300 K": [599, 403, 226, 126], "600 K": [760, 562, 368, 193], "900 K": [814, 615, 418, 225]}, "seebeck_coefficient_with_scattering_by_density_of_states_microvolt_per_K": {"300 K": [511, 314, 128, -11], "600 K": [645, 447, 252, 84], "900 K": [724, 526, 329, 148]}, "seebeck_coefficient_by_axis_microvolt_per_K": {"a": {"300 K": [602, 406, 232, 145], "600 K": [779, 581, 387, 213], "900 K": [832, 634, 437, 244]}, "c": {"300 K": [597, 401, 222, 113], "600 K": [746, 548, 353, 177], "900 K": [797, 599, 401, 208]}}, "conductivity_over_relaxation_time_1e18_per_ohm_m_s": {"300 K": [0.014, 0.14, 1.3, 8.1], "600 K": [0.0075, 0.074, 0.73, 6.0], "900 K": [0.0054, 0.054, 0.53, 4.9]}, "conductivity_over_relaxation_time_by_axis_1e18_per_ohm_m_s": {"a": {"300 K": [0.0082, 0.081, 0.73, 4.9], "600 K": [0.0047, 0.047, 0.46, 4.0], "900 K": [0.0037, 0.037, 0.37, 3.5]}, "c": {"300 K": [0.027, 0.27, 2.4, 15], "600 K": [0.013, 0.13, 1.3, 10], "900 K": [0.0088, 0.088, 0.87, 7.7]}}, "fermi_level_below_the_valence_band_top_eV": {"300 K": [-0.11, -0.05, 0.02, 0.1], "600 K": [-0.32, -0.2, -0.08, 0.05], "900 K": [-0.55, -0.37, -0.19, 0.0]}, "conductivity_mass_in_electron_masses": {"300 K": [2.0, 2.0, 2.2, 3.5], "600 K": [3.8, 3.8, 3.9, 4.7], "900 K": [5.2, 5.2, 5.3, 5.8]}, "seebeck_mass_in_electron_masses": {"300 K": [2.3, 2.3, 2.6, 4.8], "600 K": [3.9, 4.0, 4.0, 4.5], "900 K": [4.0, 4.0, 4.0, 4.0]}, "highest_power_factor_over_relaxation_time_1e10_W_per_m_K2_s": {"300 K": 13, "600 K": 23, "900 K": 25}, "doping_at_that_power_factor_per_cm3": {"300 K": 1e+21, "600 K": 1e+21, "900 K": 1e+21}, "seebeck_coefficient_at_that_power_factor_microvolt_per_K": {"300 K": 126, "600 K": 193, "900 K": 225}, "gap_of_these_bands_eV": 3.66}, "structure": {"cell": {"a": 5.519, "c": 24.686}, "sites": [["Ba", "3a", 0, 0, 0], ["Ga", "6c", 0, 0, 0.4275], ["Sb", "6c", 0, 0, 0.2226], ["O", "3b", 0, 0, 0.5], ["O", "18f", 0.0091, 0.6052, 0.9324]], "relaxed_in": "r²SCAN", "starting_structure": "a calculated one, made by putting other elements into a structure from the Materials Project or the Crystallography Open Database and relaxing it with the learned potential PET-OMat"}, "ground_state": {"method": "r²SCAN", "program": "dft", "energy_above_hull_meV_per_atom": 9, "magnetic_order": "none"}, "notes_on_the_results": {"notes": ["The bands have a gap of 3.66 eV, against a gap of 3.67 eV without spin–orbit coupling.", "Within 0.3 eV of their top, the valence bands have maxima at Γ (one valley), at the zone-boundary point k = (0.5, 0, 0.5) (3 valleys, 0.12 eV lower) and at a point near k = (0.32, 0.32, 0.57) (2 valleys, 0.19 eV lower). Here k is in the reciprocal axes of the conventional cell. Valleys with a barrier of under 15 meV between them count as one. Where two bands cross, the interpolation can make the crossing look like a valley.", "The sums count the calculated bands' states within 1.2 eV of the band edges, with BoltzTraP2's limit on the Fermi function's argument (fd._FD_XMAX) set to 60. For the second set, our script finds the mean squared velocity at each energy in bins of 0.005 meV, on up to eight randomly shifted k-meshes.", "BoltzTraP2 interpolated the bands from 303 k-points that symmetry leaves distinct, and misses further points near the edges by about 1 meV. The crystal's lattice planes lie up to 8.2 Å apart, so each k-point near a band edge was put on a line of 16 across the zone, at right angles to those planes. As a check, the sums were repeated with lines of half as many, and with a Fourier series that is smoother from one line to the next, each time with other random shifts. That changes the given tables of Seebeck coefficients and conductivities by 1% or less, with a coefficient's size taken as at least 86 μV/K and at most 500.", "The highest power factor is sought among the dopings of 10¹⁷ to 10²¹ per cm³ that give the coefficient the carriers' own sign, and leave the Fermi level within 0.5 eV of the gap. At 300, 600 and 900 K it is still rising at one of those limits."]}, "run_times": {"this_property": ["r²SCAN+SOC single point with band energies, 3 runs (12 atoms, 49 k-points): from 11 s (bands at 14 k-points) to 37 s (bands at 104 k-points) on 16 vCPUs (AMD EPYC), summing to 64 s.", "r²SCAN+SOC single point with band energies (12 atoms, 49 k-points, bands at 203 k-points): 87 s on 16 vCPUs (Intel Xeon).", "BoltzTraP2, band interpolation and Boltzmann transport, 3 runs (12 atoms, 16 bands): from 20 s to 26 s (both of those: 303 irreducible k-points) on 4 vCPUs (AMD EPYC), summing to 66 s.", "BoltzTraP2, band interpolation and search for valleys (12 atoms, 16 bands, 106 irreducible k-points): 3 s on 4 vCPUs (Intel Xeon).", "Together these used 45 vCPU-minutes."]}}